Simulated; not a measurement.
{"formula": "RbCaZrF7", "space_group": "Cmcm", "property": "refractive index and optical absorption", "method": {"name": "r²SCAN by independent particles, moved to HSE06's gap, without excitons, local fields, phonons or spin–orbit coupling", "program": "dft", "known_error": "In our tests on 54 crystals with direct gaps over 1.2 eV, it missed the refractive index measured below the gap by 3% on average, while Abbe numbers were about a quarter too high, and absorption near the edge was often only half the measured."}, "notes": ["The onsets rest on HSE06's gap, which is too narrow in such halides, and leave out excitons, which lower a real edge and so take back part of that error. In our tests on five, that gap lay from 1.5 eV under the measured edge of absorption to 0.3 above it.", "Coordinates of k are in the reciprocal axes of the conventional cell.", "The remaining notes are on the crystal's structure and ground state.", "The gap of a halide in r²SCAN is typically 25 to 35% too narrow, by our tests."], "structure": {"cell": {"a": 6.884, "b": 11.13, "c": 8.542}, "sites": [["Rb", "4a", 0, 0, 0], ["Ca", "4c", 0, 0.3097, 0.25], ["Zr", "4c", 0, 0.6958, 0.25], ["F", "4c", 0, 0.5123, 0.25], ["F", "8f", 0, 0.2938, 0.5134], ["F", "8g", 0.1759, 0.8505, 0.25], ["F", "8g", 0.2068, 0.1435, 0.25]], "relaxed_in": "r²SCAN", "starting_structure": "a calculated one from the Materials Project"}, "values": {"refractive_index_at_long_wavelengths": 1.45, "electronic_permittivity": 2.11, "refractive_index_at_589_nm": 1.46, "refractive_index_at_589_nm_by_polarisation": {"along a": 1.46, "along b": 1.47, "along c": 1.45}, "birefringence_at_long_wavelengths": 0.011, "birefringence_at_589_nm": 0.011, "abbe_number": 90, "onset_of_direct_absorption_at_1_per_μm_eV": 9.29, "onset_above_band_gap_eV": 0.84, "onset_of_direct_absorption_at_10_per_μm_eV": 9.35, "direct_absorption_at_589_nm_per_μm": 0, "efficiency_of_an_ideal_solar_cell_0.5_μm_thick_by_direct_absorption_percent": 0.0}, "ground_state": {"method": "r²SCAN", "program": "dft", "energy_above_hull_meV_per_atom": 0, "magnetic_order": "none"}, "notes_on_the_results": {"notes": ["Every transition is moved up by 1.58 eV, which makes the least direct gap 8.45 eV, as in HSE06. That is also its band gap.", "The transition across r²SCAN's least direct gap, at the zone-boundary point k = (0, 1, 0), is forbidden or nearly so: its Kane energy 2|p|²/m is under 0.01 eV. The first transition at that point whose mean Kane energy is 1 eV or more lies 0.89 eV higher.", "Direct absorption that is under 1 per μm, but can still matter in a thick piece, begins at the least direct gap of 8.45 eV.", "Some polarisation reaches 1 per μm at 9.28 eV, and at 9.37 eV all of them do, a spread of 0.09 eV. By axis, it is first reached at 9.29 eV along a, 9.28 eV along b and 9.37 eV along c.", "Up to 15 eV, the mean ε₂, smoothed by 0.1 eV, has 5 peaks, of which the lowest in energy and the most prominent are 1.8 at 9.5 eV, 1.7 at 10.0 eV, 2.9 at 11.8 eV and 2.5 at 13.6 eV."]}, "run_times": {"this_property": ["HSE06 single point with band energies (20 atoms, 3×3×3 k-mesh, bands at 5 k-points): 37 s on 16 vCPUs (Intel Xeon).", "r²SCAN single point with independent-particle optics (20 atoms, 60 k-points, 30-point k-mesh for the optics, 177 bands, k·p interpolation between the k-points): 52 s on 4 vCPUs (AMD EPYC).", "r²SCAN single point with independent-particle optics (20 atoms, 60 k-points, 1 k-point for the optics, 69 empty bands): 27 s on 4 vCPUs (AMD EPYC).", "Together these used 15 vCPU-minutes."]}}